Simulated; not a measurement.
{"formula": "Li6Tl3In", "space_group": "P2_1/m", "property": "electric field gradients and quadrupole couplings", "method": {"name": "r²SCAN", "program": "dft", "known_error": "In our tests on 74 crystals, 83 quadrupole couplings of various elements lay typically 10% from the measured ones, and within 25% four times in five, though small ones can be far off."}, "notes": ["The gradients are for atoms at rest. Vzz is the tensor's principal value of largest size. A coupling is the size of eQVzz/h, for the isotope's tabulated quadrupole moment Q (Stone, IAEA, INDC(NDS)-0833, 2021). A site's number counts its element's sites in the structure's order.", "Spin–orbit coupling is left out, which can move the gradients at and beside Tl and In. In our tests it moved some heavy elements' by next to nothing, and Bi's in Bi₂Se₃ by over half.", "We haven't compared a gradient at Tl1, Tl2 and Tl3 with measurement, so the known error doesn't cover it."], "caution": "Some of these results are doubtful; see the notes after them.", "values": {"sites": {"Li1": {"Vzz_1e21_V_per_m2": 0.01}, "Li2": {"Vzz_1e21_V_per_m2": 0.04}, "Li3": {"Vzz_1e21_V_per_m2": 0.0}, "Li4": {"Vzz_1e21_V_per_m2": -0.01}, "Li5": {"Vzz_1e21_V_per_m2": -0.03}, "Li6": {"Vzz_1e21_V_per_m2": -0.03}, "Tl1": {"Vzz_1e21_V_per_m2": 3.04, "asymmetry": 0.3}, "Tl2": {"Vzz_1e21_V_per_m2": -6.1, "asymmetry": 0.54}, "Tl3": {"Vzz_1e21_V_per_m2": -9.95, "asymmetry": 0.02}, "In": {"Vzz_1e21_V_per_m2": 3.99, "asymmetry": 0.39, "Vzz_axis": "at 66° to its shortest bond (to Li)", "isotope": "115In", "quadrupole_coupling_size_MHz": 74.5, "highest_NQR_line_MHz": 12.3}}}, "structure": {"cell": {"a": 8.323, "b": 4.761, "c": 10.167, "beta": 105.58}, "sites": [["Li", "2e", 0.047, 0.25, 0.401], ["Li", "2e", 0.2478, 0.25, 0.9932], ["Li", "2e", 0.3529, 0.25, 0.3029], ["Li", "2e", 0.4469, 0.25, 0.6091], ["Li", "2e", 0.655, 0.25, 0.2029], ["Li", "2e", 0.8499, 0.25, 0.8006], ["Tl", "2e", 0.1463, 0.25, 0.6922], ["Tl", "2e", 0.7324, 0.25, 0.507], ["Tl", "2e", 0.9579, 0.25, 0.101], ["In", "2e", 0.5566, 0.25, 0.9072]], "relaxed_in": "r²SCAN", "starting_structure": "a calculated one from the Alexandria database"}, "ground_state": {"method": "r²SCAN", "program": "dft", "energy_above_hull_meV_per_atom": 18, "magnetic_order": "none"}, "notes_on_the_results": {"notes": ["At In, a coarser mesh of k-points changes the gradient by 5%.", "By Löwdin's projections, In's p orbital along the axis of Vzz holds 0.76 electrons, and the two across it 0.90 each on average. These counts move charge from anions to cations, so they compare only between sites with like neighbours, and to about 0.03 electron. In our tests an imbalance of under 0.2 electron followed the gradient poorly.", "At Li3, Vzz is under 0.005 in size, and is counted as zero.", "At Li1, Li2, Li4, Li5, Li6, Tl1, Tl2 and Tl3, a coarser mesh of k-points may change the gradient by up to a quarter, or by 0.04 × 10²¹ V/m² where it is small.", "At Li1 the asymmetry comes out as 0.91, and 7Li's coupling and highest NQR line as 0.012 and 0.007 MHz. Only Vzz is given as a value, and it shows only that the gradient is near zero, since in a metal so small a one may be mostly the k-mesh's noise.", "At Li2 the asymmetry comes out as 0.28, and 7Li's coupling and highest NQR line as 0.038 and 0.019 MHz. Only Vzz is given as a value, and it shows only that the gradient is near zero, since in a metal so small a one may be mostly the k-mesh's noise.", "At Li4 the asymmetry comes out as 0.33, and 7Li's coupling and highest NQR line as 0.013 and 0.007 MHz. Only Vzz is given as a value, and it shows only that the gradient is near zero, since in a metal so small a one may be mostly the k-mesh's noise.", "At Li5 the asymmetry comes out as 0.53, and 7Li's coupling and highest NQR line as 0.031 and 0.016 MHz. Only Vzz is given as a value, and it shows only that the gradient is near zero, since in a metal so small a one may be mostly the k-mesh's noise.", "At Li6 the asymmetry comes out as 0.39, and 7Li's coupling and highest NQR line as 0.032 and 0.016 MHz. Only Vzz is given as a value, and it shows only that the gradient is near zero, since in a metal so small a one may be mostly the k-mesh's noise.", "Where the asymmetry is near 1, Vzz's sign and axis say little."]}, "run_times": {"this_property": ["r²SCAN single point with electric field gradients, 2 runs (20 atoms): 21 s (240 k-points) and 51 s (480 k-points) on 16 vCPUs (Intel Xeon).", "r²SCAN single point (20 atoms, 240 k-points): 30 s on 16 vCPUs (Intel Xeon).", "Together these used 27 vCPU-minutes."]}}